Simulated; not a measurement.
{"formula": "LiTlCdO3", "space_group": "P2_1/m", "property": "spin–orbit splittings at the band edges", "method": {"name": "r²SCAN with spin–orbit coupling", "program": "dft", "known_error": "In our tests on 11 semiconductors with no atom heavier than tellurium, r²SCAN's split-off energies were typically 5% under the measured ones (in Carrier and Wei, arXiv:cond-mat/0403409), while its gaps are usually too narrow, and its spin splittings have had only one test against measurement (Sakano et al., arXiv:1205.3005)."}, "notes": ["The bands, and so the gap, were made self-consistent with spin–orbit coupling, with no atom moved.", "The crystal has an inversion, which with time reversal keeps every level twofold, so no band's spins are split.", "The remaining notes are on the crystal's structure and ground state.", "The gap of an oxide of Zn, Cd, In or tetravalent Sn in r²SCAN is often half the real one."], "structure": {"cell": {"a": 5.855, "b": 3.286, "c": 7.733, "beta": 91.4}, "sites": [["Li", "2e", 0.1936, 0.25, 0.0052], ["Tl", "2e", 0.5827, 0.25, 0.3012], ["Cd", "2e", 0.9214, 0.25, 0.6767], ["O", "2e", 0.2594, 0.25, 0.5095], ["O", "2e", 0.6023, 0.25, 0.832], ["O", "2e", 0.9102, 0.25, 0.1583]], "relaxed_in": "r²SCAN", "starting_structure": "a calculated one from the Alexandria database"}, "values": {"r²SCAN_gap_without_the_coupling_eV": 0.67, "r²SCAN_gap_with_the_coupling_eV": 0.66, "valence_top_at": "Γ", "conduction_bottom_at": "Γ", "valence_spin_splitting_meV": 0, "valence_spin_splitting_coefficient_α_eV_Å": 0, "conduction_spin_splitting_meV": 0, "conduction_spin_splitting_coefficient_α_eV_Å": 0}, "ground_state": {"method": "r²SCAN", "program": "dft", "energy_above_hull_meV_per_atom": 48, "magnetic_order": "none"}, "notes_on_the_results": {"notes": ["Without the coupling, neither edge is a threefold level that lies clear of the other bands, so no split-off energy is given."]}, "run_times": {"this_property": ["r²SCAN+SOC single point with band energies (12 atoms, 96 k-points, with a search for the band edges over many further k-points): 11 s on 16 vCPUs (Intel Xeon)."]}}